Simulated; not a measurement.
{"formula": "KBeMnS3", "space_group": "Cmcm", "property": "orbital make-up of the electronic states", "method": {"name": "r²SCAN, with Löwdin's projections of the states", "program": "our DFT code", "known_error": "In our tests on 61 crystals, our DFT code and VASP agreed within 0.05 eV on a centre and 1 point on a share nine times in ten, but another choice of orbitals often changes a share by 10 to 60% of itself, and typically moves a centre by 0.1 eV, or by 0.3 for an early metal's d and 0.7 for a metal's p."}, "notes": ["Our DFT code projects the states on free atoms' orbitals, made orthogonal by Löwdin's method, and our own script averages over energy, so counts and shares are approximate.", "A shell's centre is the mean energy of the middle 80% of its filled states, over all its element's atoms, and its marks are the means around their 10% and 90% points. Its count includes its share of the bonds, so a formally empty shell has one too.", "Energies are from the valence-band top, and states are counted down to −12 eV, or −17 for K 3p and S 3p. A shell may have gaps between its marks, so its centre is a mean and needn't be a level. Weight in a distant band can pull a mark far out, and the centre too.", "The shares of the highest filled and the lowest empty state are means over any states that are degenerate with them. Those within 0.3 eV can differ, since a flatter band nearby can outweigh that state.", "The rest of the states lies in shells that aren't named, such as most elements' outer s, or in no orbital, as between the atoms. Most metals' empty p shells aren't projected on, so their neighbours' counts and shares take in part of that weight.", "The remaining notes are on the crystal's structure and ground state.", "r²SCAN can choose the wrong magnetic order, or give one to a crystal that really has none."], "caution": "The crystal's structure or ground state is in some doubt; see the notes after the results.", "structure": {"cell": {"a": 3.5, "b": 13.92, "c": 10.023}, "sites": [["K", "4c", 0, 0.2532, 0.25], ["Be", "4c", 0, 0.5218, 0.25], ["Mn", "4a", 0, 0, 0], ["S", "4c", 0, 0.9371, 0.25], ["S", "8f", 0, 0.3952, 0.5705]], "relaxed_in": "r²SCAN", "starting_structure": "a calculated one from the Open Quantum Materials Database"}, "values": {"filled_shells": {"K 3p": {"electrons_per_atom": 6.0, "centre_eV": -13.95, "lower_mark_eV": -14.3, "upper_mark_eV": -13.5}, "Mn 3d": {"electrons_per_atom": 5.2, "centre_eV": -3.17, "lower_mark_eV": -4.7, "upper_mark_eV": -1.2}, "S 3p": {"electrons_per_atom": 4.8, "centre_eV": -2.89, "lower_mark_eV": -4.9, "upper_mark_eV": -1.1}}, "shares_within_0.3_eV_of_the_valence_band_top_percent": {"S 3p": 63, "Mn 3d": 31, "the rest": 5}, "shares_within_0.3_eV_of_the_conduction_band_bottom_percent": {"S 3p": 54, "Mn 3d": 37, "the rest": 9}, "shares_of_the_highest_filled_state_percent": {"S 3p": 67, "Mn 3d": 28, "the rest": 5}, "shares_of_the_lowest_empty_state_percent": {"S 3p": 52, "Mn 3d": 39, "the rest": 10}}, "ground_state": {"method": "r²SCAN", "program": "our DFT code", "energy_above_hull_meV_per_atom": 13, "magnetic_order": "antiferromagnetic"}, "notes_on_the_results": {"notes": ["The highest energy at which K 3p holds most of the states is −13.65 eV, with no empty range between that and the next filled states.", "The remaining notes are on the crystal's structure and ground state.", "Without a U, the gap in r²SCAN of a compound with moments on an open d shell can be several times too narrow."]}, "run_times": {"this_property": ["Our DFT code, r²SCAN single point with density of states (24 atoms, 75 k-points, 384-point k-mesh for the density of states, spin-polarised): 64 s on 16 vCPUs (Intel Xeon)."]}}